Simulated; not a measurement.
{"fragment": "cyclo[CCHCHCHCH]", "formula": "C5H4", "face": "C49-TiSi₂(021)", "about": "Part of a network of reactions for the thermal atomic layer deposition of TiSi2 on itself. The slab was cut from the crystal at rev-vdW-DF2's lattice (a = 3.537, b = 13.585, c = 3.572 Å), and is 8.6 Å thick, with its lowest 56% of atoms held and Si outermost. In rev-vdW-DF2 it had the lowest surface energy, by only 0.1%, of 34 endings of 9 low-index faces that aren't polar, each in its smallest cell, at chemical potentials midway between those of the film's equilibria with its two neighbouring solids. In rev-vdW-DF2's tests of this slab with Cl, CO and an adatom, a finer k-mesh than the energies' moved an energy of adsorption by up to 0.010 eV (0.7%), a wider cell (where the site was the same) by 0.01 eV (0.8%), and more held layers by 0.04 eV (3.3%), where the percentages are of those energies' mean size. By rev-vdW-DF2's static energies this ending would take up more Si even at the film's Si-poor limit, so a lone fragment here binds to a face that would probably be partly covered. The solid TiSi2 of a cycle's reactions is the usual form, against which this one's static energy is -0.015 eV an atom in rev-vdW-DF2. The film is taken to be this form of the crystal, though it may grow in another, or be amorphous.", "method": "Plane-wave PAW DFT. rev-vdW-DF2 made the structures and vibrations, from starts that learned potentials proposed, and r²SCAN+rVV10, optB88-vdW and RPBE are single points on those structures. optB88-vdW is close kin to rev-vdW-DF2, so their agreement shows little, and RPBE has no dispersion, so it binds large fragments too weakly. A star marks what is adsorbed. Each fragment is alone in its cell on a clean face, where a film that grows is crowded and rough. Energies are electronic, with no zero-point energy unless they say so. The slab is Ti30Si60, with its lowest 50 atoms held, in a cell of 1.36 nm² by 25 Å, with a dipole correction. Its k-mesh is 2×2 shifted for structures and 3×3 for energies, which are extrapolated from a Gaussian smearing of 0.2 eV. Each energy had a search for lower electronic states. rev-vdW-DF2's also tested for a magnet, and the other methods have spin only where it found one. Free molecules and solids were relaxed in rev-vdW-DF2 too, in cells and meshes of their own, and each method has one cutoff for them and the slab. Atoms count as bonded within 1.22 times the sum of their covalent radii plus 0.1 Å, and hollows of different stacking aren't told apart. Wavenumbers are with the slab held still, so by the reduced mass the stretch of a bond to one of its atoms is too low, by up to about half where that atom is much the lighter.", "search": "The learned potential PET-MAD relaxed 112 starts, which were made by docking it at random sites. It then tried 96 changes to the lowest. Another learned potential relaxed 144 more starts. DFT relaxed 5 of the proposed structures.", "known_errors": ["Against 9 binding energies of H, O and small molecules on Ru, Rh and Ir, derived from measurements, the mean absolute error was 0.33 eV (29% of the mean size) in rev-vdW-DF2, 0.49 (43%) in r²SCAN+rVV10, 0.33 (29%) in optB88-vdW and 0.29 (25%) in RPBE. In rev-vdW-DF2, all of them were too strong. RPBE's error is mostly that of NH₃ and two alkanes, which it binds too weakly or not at all. In rev-vdW-DF2, 7 differences between them of over 0.2 eV (0.61 on average) were 25% off, and 100% had the right sign. So rev-vdW-DF2 missed our pass mark (0.2 eV and 25%, with differences under 50% off and 85% right in sign). Trends between faces are barely tested. No measured case had a halogen, a precursor or a large ligand, or was on Mo or a compound.", "A random 75 early fragments were searched again, about three times as hard and from another seed. In rev-vdW-DF2 that found a state over 0.1 eV lower (3% of a mean formation energy) in 6 of them, by at most 0.8 eV. The larger ones among them had had about 50 to 65 starts on PET-MAD, where later ones have 112."], "first_starts_that_became_something_else_on_PET-MAD": {"cyclo[CCCHCHCH]* + H*": 2, "cyclo[CCHCCHCH]* + H*": 1, "CHCHCHCCH*": 1}, "formation_energy_eV": {"reaction": "5 CH4(g) → cyclo[CCHCHCHCH]* + 8 H2(g)", "rev-vdW-DF2": 5.45, "r²SCAN+rVV10": 6.16, "optB88-vdW": 5.53, "RPBE": 7.26, "range": "1.81 eV, 30% of their mean size (0.71 eV without RPBE)", "signs": "agree"}, "in_rev-vdW-DF2": {"bonded": "C to 1 Si and 2 Ti; C to 1 Ti (×2); C to 1 Si (×2)", "bonds_to_the_slab_Å": {"C1–Si(s)": [1.89], "C1–Ti(s)": [2.59, 2.59], "C2–Ti(s)": [2.27], "C4–Si(s)": [1.95], "C6–Si(s)": [1.96], "C8–Ti(s)": [2.28]}, "own_bonds_Å": {"C1–C2": 1.45, "C2–H3": 1.09, "C2–C4": 1.51, "C4–H5": 1.1, "C4–C6": 1.56, "C6–H7": 1.1, "C1–C8": 1.44, "C6–C8": 1.51, "C8–H9": 1.09}, "bader_charge_e": -2.3, "bader_charges_e": {"C1": -0.82, "C2": -0.28, "H3": 0.06, "C4": -0.55, "H5": 0.03, "C6": -0.54, "H7": 0.03, "C8": -0.28, "H9": 0.06}, "work_function_eV": {"clean": 4.95, "with_it": 4.5}, "d_band_centre_of_the_bonded_atoms_when_clean_eV": 1.01, "largest_move_of_a_slab_atom_Å": 0.27, "poses_and_their_eV_above_it_on_the_structures_mesh": [["C to 1 Si and 1 Ti; C to 1 Ti (×4)", 0.0], ["C to 1 Si and 2 Ti; C to 1 Ti (×2); C to 1 Si (×2)", 0.0], ["C to 1 Si and 1 Ti; C to 1 Si and 2 Ti; H to 1 Ti; C to 1 Si", 0.06], ["C to 1 Si (×2)", 0.22], ["C to 1 Si and 1 Ti", 0.37]], "structure_Å": "C1 0.00 0.00 0.82; C2 -1.43 0.14 1.00; H3 -1.86 1.06 1.41; C4 -2.08 -1.20 1.28; H5 -2.70 -1.25 2.18; C6 -0.90 -2.22 1.28; H7 -0.87 -2.85 2.18; C8 0.33 -1.39 1.01; H9 1.31 -1.70 1.40; Ti(s) 1.24 -1.24 -1.08; Ti(s) -1.40 1.05 -1.08; Si(s) 1.16 1.33 0.13; Si(s) -3.14 -1.09 -0.36; Si(s) -0.64 -3.26 -0.36"}, "run_times": ["a search for a fragment's poses with the learned potential PET-MAD (99 atoms): 687 s on 16 vCPUs (AMD EPYC).", "relaxations with a learned potential, and not DFT (99 atoms): 26 s on one shared H100.", "rev-vdW-DF2 relaxation of a slab, 6 runs (90 to 99 atoms): 52 to 161 s each on 16 vCPUs (AMD EPYC, Intel Xeon).", "rev-vdW-DF2 single point on a slab, with a search for lower electronic states, 4 runs (90 to 99 atoms): 31 to 313 s each on 16 vCPUs (AMD EPYC, Intel Xeon).", "r²SCAN+rVV10 single point on a slab, with a search for lower electronic states, 2 runs (90 to 99 atoms): 119 to 151 s each on 16 vCPUs (AMD EPYC).", "optB88-vdW single point on a slab, with a search for lower electronic states, 2 runs (90 to 99 atoms): 33 to 40 s each on 16 vCPUs (AMD EPYC).", "RPBE single point on a slab, with a search for lower electronic states, 2 runs (90 to 99 atoms): 35 to 44 s each on 16 vCPUs (AMD EPYC).", "rev-vdW-DF2 force constants of an adsorbate by finite differences in the DFT code, 2 runs (99 atoms): 252 to 573 s each on 16 vCPUs (AMD EPYC, Intel Xeon)."]}